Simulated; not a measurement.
{"formula": "BaGe2O5", "space_group": "Cmce", "property": "point defect", "of": {"defect": "Co on Ge's site", "site": ["Ge", "8f", 0, 0.1721, 0.8176]}, "method": {"name": "r²SCAN supercell at one k-point, searched from several starting structures in PBEsol, corrected for its size, and set against HSE06's band edges", "program": "VASP 6.6.1, with our DFT code for the band edges and the permittivity, and pydefect 0.10.1 for the correction", "known_error": "Twenty-nine levels of Ti to Cu, nearly all in tetrahedral semiconductors, were 0.2 eV from measured ones on average, but both in gaps of over 3.5 eV were 0.8 too high; formation energies were 0.5 eV off for Schottky and Frenkel pairs, nearly all in halides, and a like calculation of neutral oxygen vacancies was 0.8 eV off."}, "notes": ["The remaining notes are on the crystal's structure and ground state.", "The measured crystal that matches it was made under high pressure, and may be only metastable at normal pressure.", "The gap in r²SCAN is typically 20 to 30% too narrow, by our tests."], "caution": "Some of these results are doubtful; see the notes after them.", "structure": {"cell": {"a": 5.546, "b": 9.874, "c": 14.359}, "sites": [["Ba", "8f", 0, 0.1629, 0.0806], ["Ge", "8f", 0, -0.0041, 0.359], ["Ge", "8f", 0, 0.1721, 0.8176], ["O", "8e", 0.25, 0.2536, 0.25], ["O", "8f", 0, -0.0055, 0.2386], ["O", "8f", 0, 0.1676, 0.3989], ["O", "16g", 0.2437, 0.0903, 0.9063]], "relaxed_in": "r²SCAN", "starting_structure": "a measured one from the Crystallography Open Database"}, "values": {"host_band_gap_eV": 3.91, "stable_charges": [1, 0, -1, -2], "transition_levels": [{"charges": "+1/0", "above_valence_band_eV": 1.12, "below_conduction_band_eV": 2.79}, {"charges": "0/-1", "above_valence_band_eV": 2.04, "below_conduction_band_eV": 1.87}, {"charges": "-1/-2", "above_valence_band_eV": 3.81, "below_conduction_band_eV": 0.1}], "formation_energy_with_fermi_level_at_valence_band_top_eV": {"+1": -0.25, "0": 0.87, "-1": 2.91, "-2": 6.72}, "formation_energy_with_fermi_level_in_mid_gap_eV": 0.87, "growth_for_these_energies": {"favours_the_defect": "most", "chemical_potentials_from_elements_at_0_K_eV": {"Co": -1.72, "Ge": -3.42}, "in_equilibrium_with": ["the phases into which the crystal would decompose, in its place", "O₂ gas at 1000 K and 1 bar", "solid BaGeO₃ from OQMD", "solid Co₃O₄ from the Materials Project"]}, "unpaired_electrons": {"+1": 2, "0": 1, "-1": 0, "-2": 3}, "capture_of_a_carrier": {"charge_before": -1, "captures": "hole", "zero_phonon_line_eV": 2.04, "relaxation_energy_eV": 0.69, "mean_phonon_energy_meV": 64, "huang_rhys_factor": 10.7, "classical_barrier_to_nonradiative_capture_eV": 0.67, "emission_peak_if_radiative_eV": 1.35, "emission_width_at_300_K_eV": 0.54}}, "ground_state": {"method": "r²SCAN", "program": "our DFT code", "energy_above_hull_meV_per_atom": 29, "magnetic_order": "none"}, "notes_on_the_results": {"notes": ["Charges from +1 to −3 were calculated, in a supercell of 96 atoms whose images lie 9.7 Å apart. There, at one mean-value k-point, away from Γ, VASP relaxed 23 defect structures with PBEsol, and then, with r²SCAN, the best at each charge that the defect held. A relaxation stops, often at its first step in the second functional, once it is predicted to gain under 4 meV more in the first or 8 meV in the second, and that gain is counted. One that runs out of steps may have up to 50 meV left. The size correction (after Kumagai and Oba) uses a static permittivity of 11.1 to 14.9 by axis. Of two sites it is on the one that is lowest at a charge of −1, by 1.69 eV in PBEsol. Its other charges were started only there, and on another site its levels may differ.", "Aligned by the mean electrostatic potential, HSE06's valence-band top lies 0.86 eV below r²SCAN's, and its conduction-band bottom 0.31 eV above r²SCAN's, whose gap is 2.74 eV with the supercell's settings. Unless it is said below, a deep level stays put while those edges move, so its depth changes by that edge's shift.", "At a charge of −1, it has 6 O at 1.83 to 2.01 Å, where Ge had 6 O at 1.83 to 2.02 Å. At a charge of −2, with three unpaired electrons and 89% of the atoms' spin on one Co, it has 6 O at 1.95 to 2.19 Å, where Ge had 6 O at 1.83 to 2.02 Å. At a charge of 0, with one unpaired electron and 82% of the atoms' spin on one Co, it has 6 O at 1.78 to 1.99 Å, where Ge had 6 O at 1.83 to 2.02 Å. At a charge of +1, with two unpaired electrons and 59% of the atoms' spin on one Co, it has 6 O at 1.78 to 2.00 Å, where Ge had 6 O at 1.83 to 2.02 Å.", "These energies put the crystal 29 meV per atom above its competing phases of other formulas, which is within the functional's error, so it is taken as level with them, which narrows the chemical potentials' range or fixes them.", "At a charge of −1 the defect can capture a hole from the valence-band top, which frees 2.04 eV. The atoms then move, by 2.3 amu^½ Å in mass-weighted distance, and give 0.69 eV to phonons, so the emission peaks at 1.35 eV. Of that relaxation, 0.33 eV is the correction for the cell's size, mostly for the ions' polarisation beyond it. The motion and its forces are only those within the cell. By the forces that set off that motion, the phonons' mean energy is 64 meV, and so the Huang–Rhys factor is 11. That makes the band 0.49 eV wide at half its height in the cold, and 0.54 eV at 300 K. The two states' parabolas cross 0.67 eV up, which is the classical barrier to capture without light. Any error in HSE06's gap passes into these energies. Stiff modes rule the phonons' mean energy, so the Huang–Rhys factor is a lower bound. This isn't the light of a transition within Co's own d or f shells, which wasn't calculated. The hole is taken from its band's edge, though by this method it first traps itself in this crystal, by 0.73 eV, which would lower the zero-phonon line by as much. In our tests in GaN, this method's emission peaks were 0.15 to 0.9 eV too low.", "Where Co has a partly filled d or f shell, its levels are less sure, since r²SCAN misplaces such a shell. That near the conduction-band bottom, and at so high a charge, (−1/−2) may not lie in the gap at all, given the error of the correction for the cell's size.", "O₂ is taken as no richer than at 1000 K and 1 bar, and all else is at 0 K. With the Fermi level less than 0.25 eV above the valence-band top, or less than 1.00 eV below the conduction-band bottom, its energy is below zero, so it would form until it had pushed the Fermi level back.", "The level (−1/−2) lies inside r²SCAN's own conduction band, and would leave the gap if it moved with that edge to HSE06's. Only the nearest neighbours are listed, so longer bonds may be left out. HSE06 often makes so wide a gap too narrow, by a few tenths of an eV or, in the widest, by over 2 eV, so levels may lie further from one edge or both than is given, and one just inside the true gap may be missed. The edges' error also passes into the formation energies of charged states, and of those with a shallow or localised carrier."]}, "run_times": {"this_property": ["Our DFT code, r²SCAN single point (32 atoms, 32 k-points): 18 s on 4 vCPUs (AMD EPYC).", "Our DFT code, HSE06 single point (32 atoms, 32 k-points): 2.7 min on 16 vCPUs (AMD EPYC).", "Our DFT code, r²SCAN single point with band energies (32 atoms, 54 k-points, bands at 4 k-points): 33 s on 4 vCPUs (AMD EPYC).", "Our DFT code, r²SCAN DFPT Γ-point phonons, permittivity and Born charges with their ground state (32 atoms, 50 k-points, further k-points of its own for the field's response): 3.4 min on 16 vCPUs (AMD EPYC).", "pydefect, finite-size charge corrections, 25 runs: 2 to 3 s each on 4 vCPUs (AMD EPYC), summing to 61 s.", "Its runs, timed or not, include those on the perfect crystal, and any on an element, but not those behind its hull of competing phases."]}}